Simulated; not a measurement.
{"formula": "C7H11NO7", "space_group": "P2_1", "property": "band gap under pressure", "method": {"name": "r²SCAN+rVV10, from cells of slightly less and more volume with the shape and atoms relaxed, at 0 K", "program": "dft", "known_error": "In our tests of r²SCAN on nine mostly stiff crystals without moments, the gap's dE/d ln V was on average 1.0 eV from the measured one and its dE/dP 7 meV per GPa, though a soft crystal's error per GPa can be many times that."}, "notes": ["Its molecules, chains or layers are only weakly bound to one another, so the modulus, and any slope per GPa, is rough.", "The remaining notes are on the crystal's structure and ground state.", "In a crystal of molecules, the gap in r²SCAN+rVV10 was typically 35 to 45% narrower than by G₀W₀ in our tests."], "values": {"gap_slope_with_pressure_meV_per_GPa": -85.1, "gap_slope_with_log_volume_eV": 1.52, "least_direct_gap_slope_with_log_volume_eV": 1.62, "hydrostatic_bulk_modulus_GPa": 17.9}, "structure": {"cell": {"a": 6.98, "b": 6.244, "c": 10.045, "beta": 96.17}, "sites": [["C", "2a", 0.0153, 0, 0.4989], ["C", "2a", 0.1869, 0.4724, 0.1337], ["C", "2a", 0.1992, 0.4932, 0.5165], ["C", "2a", 0.2894, 0.5903, 0.7615], ["C", "2a", 0.3056, 0.6704, 0.1805], ["C", "2a", 0.3254, 0.535, 0.6233], ["C", "2a", 0.4849, 0.1135, 0.7795], ["H", "2a", 0.0134, 0.5489, 0.7134], ["H", "2a", 0.0785, 0.0557, 0.8387], ["H", "2a", 0.1585, 0.8713, 0.0338], ["H", "2a", 0.1894, 0.3568, 0.2156], ["H", "2a", 0.2488, 0.3972, 0.0498], ["H", "2a", 0.2596, 0.4542, 0.4248], ["H", "2a", 0.2444, 0.7456, 0.2647], ["H", "2a", 0.3023, 0.0141, 0.6359], ["H", "2a", 0.3554, 0.7564, 0.9868], ["H", "2a", 0.3778, 0.9598, 0.0957], ["H", "2a", 0.4776, 0.5312, 0.6094], ["O", "2a", 0.002, 0.036, 0.9133], ["O", "2a", 0.0931, 0.9939, 0.6181], ["O", "2a", 0.1098, 0.0117, 0.3981], ["O", "2a", 0.1171, 0.5847, 0.7977], ["O", "2a", 0.3635, 0.1389, 0.8574], ["O", "2a", 0.4294, 0.6405, 0.8428], ["O", "2a", 0.4515, 0.0377, 0.6584], ["N", "2a", 0.2974, 0.8251, 0.0684]], "relaxed_in": "r²SCAN+rVV10", "starting_structure": "a measured one from the Crystallography Open Database"}, "ground_state": {"method": "r²SCAN+rVV10", "program": "dft", "energy_above_hull_meV_per_atom": 159, "band_gap_eV": 3.54, "magnetic_order": "none"}, "notes_on_the_results": {"notes": ["With 2% less and more volume (steps of 0.02 in ln V), and the shape and atoms relaxed, the pressure changes by +0.39 and −0.33 GPa, which is a bulk modulus of 17.9 GPa. Each 1% of volume changes a by 0.09%, b by 0.54% and c by 0.40%, and the angles too.", "The r²SCAN+rVV10 gap changes by −31 meV when squeezed and by +30 meV when stretched, so dE/d ln V is 1.52 eV and dE/dP is −85.1 meV per GPa.", "The least direct gap changes by −33 meV when squeezed and by +31 meV when stretched, so its dE/d ln V is 1.62 eV and its dE/dP is −90.8 meV per GPa.", "The remaining notes are on the crystal's structure and ground state.", "Its volume ends 8% smaller than in the measured structure from which it began. The calculation leaves out thermal and zero-point expansion."]}, "run_times": {"this_property": ["r²SCAN+rVV10 relaxation in a fixed cell, 9 runs (52 atoms, 90 k-points): from 47 s (1 step) to 2.6 min (11 steps) on 16 vCPUs (Intel Xeon), summing to 16 min.", "r²SCAN+rVV10 single point with band energies, 3 runs (52 atoms, 24 k-points, bands at 37 k-points): 19 to 32 s each on 16 vCPUs (Intel Xeon), summing to 75 s.", "Together these used 4.5 vCPU-hours."]}}